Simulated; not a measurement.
{"formula": "CdSnP2", "space_group": "I-42d", "property": "an insulator's onset of absorption, refractive index and limiting solar efficiency", "method": {"name": "an absorption spectrum, starting from the crystal as relaxed in r²SCAN+rVV10", "program": "dft", "settings": {"gap": "G0W0", "wavelength": 589, "thickness": 500}, "run_in": "r²SCAN+rVV10", "by_quantity": ["optical gap: r²SCAN+rVV10 with independent particles and G₀W₀'s gap, where absorption reaches 1 per μm", "band gap: G₀W₀ from r²SCAN", "birefringence: r²SCAN+rVV10 with independent particles and G₀W₀'s gap, at long wavelengths; in size", "electronic permittivity: r²SCAN+rVV10 with independent particles and G₀W₀'s gap; a mean over directions", "refractive index: r²SCAN+rVV10 with independent particles and G₀W₀'s gap, at long wavelengths; a mean over directions"], "in_general": "Direct transitions are summed as independent particles, usually on r²SCAN's bands, and all are moved by one shift, to the chosen method's least direct gap. Excitons, local fields, phonons and spin–orbit coupling are left out. Abbe numbers are typically a quarter too high, and absorption near the edge is often only half the measured. The DFT code gives the shifted dielectric function and the gap's transitions, from few k-points, since it interpolates by k·p theory. Our own scripts work out the absorption, indices, Kane energy and a film's limiting efficiency under NREL's ASTM G173 spectrum.", "caveats": ["A shift to G₀W₀'s gap, with no excitons to draw the absorption back down, tends to make the index and its dispersion too low, most where the gap is wide."]}, "notes": ["A shift to G₀W₀'s gap, with no excitons to draw the absorption back down, tends to make the index and its dispersion too low, most where the gap is wide. Our tests of the index and the Abbe number were with HSE06's gap."], "structure": {"cell": {"a": 5.911, "c": 11.551}, "sites": [["Cd", "4a", 0, 0, 0], ["Sn", "4b", 0, 0, 0.5], ["P", "8d", 0.2571, 0.25, 0.125]], "relaxed_in": "r²SCAN+rVV10", "starting_structure": "a calculated one from the Materials Project"}, "values": {"photon_energy_at_which_absorption_reaches_1_per_μm_in_eV": 1.29, "height_of_the_onset_of_absorption_above_the_band_gap_in_eV": 0.12, "Kane_energy_of_the_transition_across_the_least_direct_gap_in_eV": 3.89, "spread_of_the_onset_of_absorption_between_polarisations_in_eV": 0.1, "absorption_coefficient_at_589_nm_in_per_μm": 6.8, "limiting_solar_efficiency_of_a_film_500_nm_thick_in_%": 29.2, "refractive_index_at_589_nm": 3.73, "refractive_index_at_589_nm_if_that_lies_below_the_direct_gap": null, "long-wave_refractive_index_by_independent_particles": 3.17, "electronic_permittivity_by_independent_particles": 10.07, "birefringence_at_589_nm": 0.033, "birefringence_at_589_nm_if_that_lies_below_the_direct_gap": null, "long-wave_birefringence_by_independent_particles": 0.018, "Abbe_number": null, "band_gap_by_G₀W₀_to_which_the_spectrum_is_moved_in_eV": 1.17}, "notes_on_the_results": {"notes": ["Optical spectrum by independent particles, in the DFT code with r²SCAN+rVV10, without excitons, local fields, phonons or spin–orbit coupling. Every transition is moved up by 0.36 eV, which makes the least direct gap the same as in G₀W₀ from r²SCAN, 1.17 eV. That is also its band gap.", "The transition across r²SCAN+rVV10's least direct gap, at Γ, is allowed: its Kane energy 2|p|²/m is 3.89 eV, as a mean over polarisations (0.00 across c and 12 along c). Another strong one lies only 0.12 eV higher, and isn't counted.", "Averaged over polarisations, absorption reaches 1 per μm (10⁴ cm⁻¹) at 1.29 eV, which is 0.12 eV above the band gap of 1.17 eV, and 10 per μm at 2.31 eV. At 589 nm (2.10 eV) it is 6.8 per μm.", "Some polarisation reaches 1 per μm at 1.23 eV, and at 1.33 eV all of them do, a spread of 0.10 eV. By axis, it is first reached at 1.33 eV across c and 1.23 eV along c.", "Up to 8 eV, the mean ε₂ has peaks of 11 at 2.8 eV and 15 at 4.8 eV.", "With the ions held, the mean permittivity is 10.07 in the static limit, for a long-wave index of 3.17 and a birefringence of 0.018. At 589 nm the mean refractive index is 3.73 (3.72 across c and 3.75 along c), with a birefringence of 0.033. That photon's energy lies above the direct gap, so the index there is the real part of a complex one, and can change fast with the wavelength. The mean index rises by 0.5929 from 656 to 486 nm, for an Abbe number of 4.6, which doesn't count, since the crystal absorbs at or near those wavelengths.", "Sunlight (AM1.5G) offers 41.5 mA/cm² above the band gap of 1.17 eV, of which a film 500 nm thick on a mirror, with no reflection at its front, absorbs 36.4. With only the radiative loss of a perfect absorber with that gap, the film's efficiency would be 29.2%."]}, "run_times": {"this_calculation": ["G₀W₀@r²SCAN quasiparticle energies with their ground state, 5 runs (8 atoms): from 39 s (4 k-points, 502 bands, 100 eV screening cutoff) to 66 min (4 k-points, 1,973 bands, 260 eV screening cutoff) on 4 vCPUs, summing to 77 min.", "G₀W₀@r²SCAN quasiparticle energies with their ground state (8 atoms, 75 k-points, 502 bands, 100 eV screening cutoff): 4.2 min on 16 vCPUs (AMD EPYC).", "r²SCAN+rVV10 single point with band energies (8 atoms, 147 k-points, bands at 11 k-points): 18 s on 4 vCPUs (AMD EPYC).", "r²SCAN+rVV10 single point with independent-particle optics, 2 runs (8 atoms, 147 k-points): 30 s (1 k-point for the optics, 13 empty bands) and 1.7 min (38 empty bands) on 4 vCPUs (AMD EPYC).", "Together these used 6.4 vCPU-hours."]}}